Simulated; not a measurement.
{"formula": "In5Bi2Te", "space_group": "Cm", "property": "surface energy and work function", "of": {"face": "(0 0 1)", "terminations": ["half a plane of In, with 2 Bi at 2.13 Å beneath it as cut", "half a plane of In, with Te at 0.64 Å beneath it as cut"]}, "method": {"name": "r²SCAN+rVV10 on a slab", "program": "dft", "known_error": "In our r²SCAN tests, work functions were 0.2 eV too low on average and up to 0.7 (37 faces of 16 crystals), and five elements' mean surface energies within 21% of measurement; compounds' are untested."}, "notes": ["The surface stress is rough: in our test on one face of a metal, it went from 0.8 to 1.9 N/m with the mesh and the thickness.", "The cut leaves half of one plane on each side, and a face that ends in a whole plane can have very different values.", "The slab's two sides differ, so its energy and stress are their means, and any pair of numbers is in the order of the terminations.", "The slab is bare and stoichiometric. A learned potential (PET-OMat) chose its cut and starting positions, from which r²SCAN+rVV10 relaxed it, with its middle held. A reconstruction may have been missed, and no other thickness was tried.", "The values leave out spin–orbit coupling."], "caution": "Some of these results are doubtful; see the notes after them.", "values": {"mean_surface_energy_J_per_m2": 0.46, "work_function_eV": [4.05, 4.15], "mean_tensile_surface_stress_averaged_over_directions_N_per_m": 0.5, "outer_atoms_move_out_from_slab_middle_A": [{"In": -0.18}, {"In": -0.1}]}, "structure": {"cell": {"a": 6.726, "b": 12.148, "c": 6.58, "beta": 120.36}, "sites": [["In", "2a", 0, 0, 0], ["In", "2a", 0.0185, 0, 0.503], ["In", "2a", 0.5094, 0, 0.9249], ["In", "4b", 0.0085, 0.2434, 0.3708], ["Bi", "4b", 0.0087, 0.2471, 0.8775], ["Te", "2a", 0.5139, 0, 0.3897]], "relaxed_in": "r²SCAN+rVV10", "starting_structure": "a calculated one from the Alexandria database", "slab": {"atoms": 48, "thickness_A": 17.0, "surface_cell": {"a": 6.94, "b": 11.78, "gamma": 92.1}}}, "ground_state": {"method": "r²SCAN+rVV10", "program": "dft", "energy_above_hull_meV_per_atom": 45, "magnetic_order": "none"}, "notes_on_the_results": {"notes": ["Relaxing forms new In–Bi bonds of 3.24 Å in place of severed ones.", "It moves In atoms by up to 1.5 Å, so the values are of a face that has rearranged, and may no longer end as it was cut.", "The cut breaks 9.8 In–Bi (3.33 Å), 6.1 In–In (3.06 to 3.34 Å) and 1.2 In–Te (3.08 Å) bonds per nm², besides 6.1 In–Te (3.54 to 3.76 Å) and 1.2 In–In (3.61 Å) contacts, for the two new faces together.", "Another cut of this face gives 0.41 J/m², as the mean of its two sides.", "The remaining notes are on the crystal's structure and ground state.", "The crystal's relaxation moved far from the starting structure."]}, "run_times": {"this_property": ["The learned potential PET-OMat, first guess at the structure, which DFT may not use (8 atoms): 9 s on 4 vCPUs (Intel Xeon).", "The learned potential PET-OMat, screening and relaxations of candidate slabs, 3 runs (at most 112 atoms): from 59 s (1 face) to 4.8 min (14 faces) on 16 vCPUs, summing to 6.8 min.", "r²SCAN+rVV10 relaxation in a fixed cell, 6 runs (cell with vacuum): from 57 s (24 atoms, 36 k-points, 6 steps) to 3.5 min (48 atoms, 24 k-points, 10 steps) on 16 vCPUs, summing to 16 min.", "r²SCAN+rVV10 relaxation in a fixed cell (48 atoms, 24 k-points, cell with vacuum, 10 steps): 14 s on one H100 GPU.", "r²SCAN+rVV10 single point, 4 runs: from 46 s (8 atoms, 972 k-points) to 8.3 min (16 atoms, 468 k-points) on 4 vCPUs, summing to 14 min.", "r²SCAN+rVV10 single point (48 atoms, 40 k-points, cell with vacuum): 11 s on one H100 GPU.", "r²SCAN+rVV10 single point, 8 runs: from 41 s (24 atoms, 81 k-points, cell with vacuum) to 5.3 min (48 atoms, 36 k-points, cell with vacuum) on 16 vCPUs, summing to 22 min.", "Together these used 13 vCPU-hours and 25 s of an H100.", "These runs were for 7 cuts of its faces together."]}}